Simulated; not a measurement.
{"material": "amorphous SiO₂/largely crystalline HfO₂ with an oxide layer of 75% Pm and 25% Pb", "family": "dipole layers between amorphous silica and largely crystalline hafnia", "design": {"dopant": "Pm", "codopant": "Pb", "share": 25}, "added_cations_1e14_per_cm2": {"Pb": 1.81, "Pm": 5.44}, "method": "Learned potentials made this structure. NEP89 quenched the two films, and PET-MAD relaxed them, and then, with every mass set to 25 u, melted the middle of the stack at 5000 K, held it at 3200 K for 4.5 ps, cooled it to 1400 K in 9 ps and then to 100 K, and relaxed it. r²SCAN in our DFT code at 500 eV (PAW, Γ point, dipole correction) then relaxed it for up to 12 steps, towards 0.12 eV/Å. Atoms tagged 0 stayed where the potentials put them, and those tagged 2 moved as one body. The undoped stacks' and crystalline oxides' values were calculated beforehand in our DFT code, with the same PAW files. A threshold shift is the vacuum step of a blank, which is the same stack with a layer of HfO₂, less this stack's. The learned potential is poor for open 4f shells, so it melted La in place of Pm, and only the DFT relaxation tells the two apart. There Pm is trivalent, with its 4f electrons held in the core, so their levels are left out of the gap.", "check_against_measurements": "This method missed its check: for six elements, differences between mean shifts were 0.32 V off, where 0.25 was allowed and predicting no change gives 0.44. That supports a large change's direction, and not its size. The other quantities are unchecked. No measured shift was compared for Pb. No measured shift was compared for Pm.", "limits": "There is no silicon channel, gate metal or fixed charge, and the layer was put at the interface by hand. The potentials have no explicit long-range electrostatics. PET-MAD's energies favour large dipoles more than r²SCAN's do, so it probably exaggerates differences between layers. The slab's free faces can set its gap. The melt's height is fixed by an assumed volume for each oxide, which the added thickness mostly repeats.", "note": "This is one small glass. Its step scatters from glass to glass by 0.6 to 1.2 V, depending on the layer, so only the mean of many is a prediction. A state's shares are as our DFT code divides it among the atoms, and another division would give other shares.", "caution": "Some of these results are doubtful; see the notes after them.", "zero_of_the_shifts": "The blank only adds HfO₂ to HfO₂, which should shift nothing, yet its vacuum step lies 0.26 ± 0.05 V from that of the stack with no layer, for an unknown cause. So the zero of these shifts is unsure by about that much, and those from the blank were mostly more negative than the measured ones.", "threshold_shift_of_all_cells_V": {"mean": -0.621, "standard_error": 0.069, "cells": 128, "mean_from_the_stack_with_no_layer": -0.356}, "r2SCAN": {"vacuum_step_hafnia_less_silica_eV": -0.065, "slab_gap_eV": 3.393, "highest_filled_state_shares": {"O": 0.95, "Si": 0.0, "Hf": 0.05, "Pm": 0.0, "Pb": 0.0}, "lowest_empty_state_shares": {"O": 0.43, "Si": 0.03, "Hf": 0.01, "Pm": 0.18, "Pb": 0.35}, "threshold_shift_V": -1.528, "largest_force_left_eV_per_angstrom": 1.219, "dopants": {"Pb": {"effective_coordination_number": 3.01, "oxygen_bond_angstrom": 2.285, "share_of_its_oxygens_on_Si": 0.71, "share_of_its_oxygens_on_Hf": 0.43}, "Pm": {"effective_coordination_number": 4.38, "oxygen_bond_angstrom": 2.303, "share_of_its_oxygens_on_Si": 0.64, "share_of_its_oxygens_on_Hf": 0.44}}, "Si_O_Si_bridges": 40, "oxygens_on_one_Si": 16, "O_O_bonds": 0}, "structure_from_the_learned_potentials": {"cell_angstrom": [10.5, 10.5, 30.0], "elements": "O O O Si O O Si O O Si Si Si O O Si Si O Si O Si O Si Si Si O O Si O Si O O O Si Si O O Si O O Si O O Si O O O O O O O O O O Si O Si Si O O Si O O O O O O O O Si O O O O O O O Hf Hf Hf Hf Hf Hf O Hf O Hf O O O O Hf O Hf O O O Hf O O Hf O O O O O O Hf Hf O O O O Hf Hf O O O O O O O O O O Hf O O O O O Hf Hf Hf Hf O Hf O Hf O O O O O Hf O Pm Pm Pb O O Pm O Pm Pm Pm O O O O O O Pb O", "tags": "1001000010000011101111011111001000101000010000101111001100011000011101012112222121111112122211222211221111112121212121112122212122112222121212211111111111111111111", "positions_angstrom": [[10.127, 9.126, 12.209], [1.394, 6.51, 7.727], [8.62, 4.161, 5.47], [9.689, 5.865, 10.716], [8.257, 10.079, 9.009], [5.277, 7.773, 5.942], [3.845, 8.242, 6.509], [9.301, 0.424, 6.908], [5.306, 8.285, 10.478], [4.896, 7.31, 9.22], [1.675, 0.043, 9.095], [8.517, 4.153, 8.598], [9.757, 8.275, 7.641], [2.667, 0.768, 8.058], [5.935, 8.844, 11.855], [5.2, 1.025, 12.978], [3.605, 1.333, 12.544], [6.628, 7.547, 6.795], [4.219, 6.048, 9.935], [0.515, 1.347, 15.952], [3.881, 2.229, 10.086], [4.038, 7.394, 13.828], [4.367, 3.67, 6.512], [3.98, 5.555, 11.477], [7.557, 8.841, 11.944], [3.405, 5.334, 16.861], [4.874, 5.273, 16.117], [8.974, 6.667, 11.906], [2.022, 5.938, 6.344], [6.277, 7.185, 8.362], [3.399, 6.745, 12.462], [3.202, 4.806, 6.378], [3.911, 0.792, 7.048], [8.727, 9.536, 7.559], [6.508, 2.392, 9.842], [3.847, 7.892, 8.113], [8.916, 8.129, 12.654], [3.892, 2.138, 6.09], [4.679, 3.568, 8.102], [0.535, 7.675, 8.448], [0.061, 2.708, 6.638], [5.029, 0.454, 14.433], [7.195, 4.681, 6.14], [7.486, 8.92, 6.728], [1.434, 8.998, 8.691], [0.747, 5.16, 5.628], [5.277, 8.272, 13.202], [3.81, 9.864, 6.267], [10.473, 6.96, 9.802], [5.667, 10.459, 11.769], [5.32, 4.957, 12.064], [1.241, 9.552, 18.975], [7.202, 4.192, 7.678], [10.064, 4.243, 6.289], [4.745, 6.36, 14.858], [1.4, 4.054, 12.117], [5.148, 2.332, 9.03], [7.341, 6.294, 6.079], [0.371, 0.977, 8.894], [2.844, 1.715, 11.166], [1.461, 2.448, 11.617], [2.702, 7.331, 5.755], [9.688, 4.899, 7.741], [8.979, 2.593, 8.714], [5.714, 4.137, 5.662], [0.174, 4.736, 11.307], [2.77, 4.513, 11.385], [8.504, 4.975, 9.982], [9.943, 1.676, 7.763], [1.331, 4.291, 13.68], [5.21, 1.019, 8.044], [2.23, 0.232, 10.624], [10.025, 0.909, 24.53], [1.307, 1.593, 18.963], [4.887, 9.707, 18.983], [1.276, 3.303, 22.514], [3.028, 4.72, 22.996], [1.275, 2.057, 24.102], [8.281, 7.302, 24.105], [10.024, 5.728, 18.978], [6.528, 4.721, 22.995], [8.317, 3.079, 20.404], [8.25, 9.723, 18.867], [8.25, 8.351, 20.382], [4.81, 4.386, 18.941], [3.009, 0.421, 19.264], [6.585, 9.689, 20.874], [8.287, 8.551, 22.523], [1.875, 2.245, 16.175], [1.277, 5.83, 22.715], [10.028, 9.966, 23.008], [1.279, 8.552, 22.522], [1.276, 3.064, 20.374], [6.53, 7.164, 20.651], [10.031, 8.598, 24.485], [3.027, 8.6, 24.478], [8.277, 2.055, 24.1], [3.025, 3.352, 24.471], [4.768, 6.913, 18.842], [6.46, 5.727, 19.187], [10.026, 3.351, 24.476], [4.776, 0.582, 22.712], [10.023, 1.928, 20.693], [5.196, 3.807, 15.425], [1.359, 6.937, 18.589], [8.207, 4.369, 18.787], [4.811, 8.303, 20.406], [3.084, 5.683, 19.073], [4.779, 5.834, 22.707], [8.48, 1.786, 18.733], [6.524, 3.351, 24.466], [10.045, 7.157, 20.469], [3.025, 9.968, 23.004], [6.531, 0.466, 19.002], [3.032, 6.157, 24.524], [6.57, 4.452, 20.851], [8.279, 0.578, 22.716], [10.011, 4.474, 20.74], [0.918, 0.26, 14.763], [2.975, 4.462, 20.774], [3.026, 0.912, 24.527], [2.835, 8.268, 14.467], [1.274, 0.58, 22.717], [4.774, 3.308, 22.512], [6.526, 9.969, 23.004], [4.553, 1.699, 18.752], [6.528, 6.158, 24.523], [3.032, 9.649, 20.872], [8.282, 3.302, 22.514], [8.279, 5.831, 22.712], [10.052, 0.472, 19.198], [4.744, 3.013, 20.39], [4.775, 2.058, 24.096], [4.78, 7.304, 24.102], [10.027, 6.156, 24.528], [10.028, 4.718, 23.0], [6.536, 1.929, 20.422], [1.278, 7.303, 24.106], [3.025, 1.926, 20.739], [6.53, 8.6, 24.476], [9.994, 9.686, 20.856], [4.778, 8.556, 22.52], [6.524, 0.911, 24.524], [1.289, 8.197, 20.435], [6.53, 1.211, 17.078], [7.864, 0.882, 10.676], [7.858, 3.01, 16.842], [8.098, 7.289, 16.355], [9.888, 2.531, 15.757], [6.338, 2.146, 12.772], [1.159, 4.43, 15.986], [1.242, 4.388, 18.722], [1.539, 8.899, 16.757], [1.626, 9.722, 12.981], [4.286, 1.578, 16.278], [2.998, 10.354, 17.204], [10.466, 0.281, 17.074], [9.815, 5.724, 16.854], [8.842, 7.9, 14.22], [8.206, 6.915, 18.792], [6.286, 5.587, 16.934], [6.65, 4.204, 13.484], [3.01, 7.125, 20.581]]}, "structure_after_r2SCAN": {"cell_angstrom": [10.5, 10.5, 30.0], "elements": "O O O Si O O Si O O Si Si Si O O Si Si O Si O Si O Si Si Si O O Si O Si O O O Si Si O O Si O O Si O O Si O O O O O O O O O O Si O Si Si O O Si O O O O O O O O Si O O O O O O O Hf Hf Hf Hf Hf Hf O Hf O Hf O O O O Hf O Hf O O O Hf O O Hf O O O O O O Hf Hf O O O O Hf Hf O O O O O O O O O O Hf O O O O O Hf Hf Hf Hf O Hf O Hf O O O O O Hf O Pm Pm Pb O O Pm O Pm Pm Pm O O O O O O Pb O", "tags": "1001000010000011101111011111001000101000010000101111001100011000011101012112222121111112122211222211221111112121212121112122212122112222121212211111111111111111111", "positions_angstrom": [[9.659, 9.301, 11.754], [1.394, 6.51, 7.727], [8.62, 4.161, 5.47], [9.846, 5.796, 10.698], [8.257, 10.079, 9.009], [5.277, 7.773, 5.942], [3.845, 8.242, 6.509], [9.301, 0.424, 6.908], [5.314, 8.232, 10.501], [4.896, 7.31, 9.22], [1.675, 0.043, 9.095], [8.517, 4.153, 8.598], [9.757, 8.275, 7.641], [2.667, 0.768, 8.058], [5.916, 8.709, 11.922], [5.452, 0.966, 12.878], [3.847, 1.167, 12.475], [6.628, 7.547, 6.795], [4.208, 6.006, 9.847], [0.415, 1.406, 15.548], [3.893, 2.134, 10.06], [3.777, 7.483, 13.659], [4.367, 3.67, 6.512], [4.052, 5.594, 11.423], [7.347, 8.158, 12.31], [3.189, 5.265, 16.489], [4.648, 5.228, 15.741], [9.3, 6.557, 11.988], [2.022, 5.938, 6.344], [6.277, 7.185, 8.362], [3.274, 6.753, 12.279], [3.202, 4.806, 6.378], [3.911, 0.792, 7.048], [8.727, 9.536, 7.559], [6.536, 2.438, 9.762], [3.847, 7.892, 8.113], [8.956, 8.09, 12.553], [3.892, 2.138, 6.09], [4.679, 3.568, 8.102], [0.535, 7.675, 8.448], [0.061, 2.708, 6.638], [5.423, 0.526, 14.371], [7.195, 4.681, 6.14], [7.486, 8.92, 6.728], [1.434, 8.998, 8.691], [0.747, 5.16, 5.628], [4.919, 8.49, 13.114], [3.81, 9.864, 6.267], [10.507, 6.981, 9.804], [6.053, 10.335, 11.77], [5.49, 5.326, 12.012], [1.065, 9.556, 18.511], [7.202, 4.192, 7.678], [10.064, 4.243, 6.289], [4.531, 6.463, 14.648], [1.554, 4.012, 12.021], [5.148, 2.332, 9.03], [7.341, 6.294, 6.079], [0.371, 0.977, 8.894], [2.948, 1.57, 11.208], [1.615, 2.386, 11.652], [2.702, 7.331, 5.755], [9.688, 4.899, 7.741], [8.979, 2.593, 8.714], [5.714, 4.137, 5.662], [0.455, 4.676, 11.018], [3.06, 4.348, 11.498], [8.599, 4.948, 10.008], [9.943, 1.676, 7.763], [1.289, 4.385, 13.519], [5.21, 1.019, 8.044], [2.206, 0.136, 10.648], [9.855, 0.899, 24.073], [1.137, 1.608, 18.51], [4.74, 9.747, 18.525], [1.106, 3.292, 22.057], [2.858, 4.709, 22.538], [1.106, 2.046, 23.645], [8.111, 7.291, 23.648], [9.856, 5.703, 18.561], [6.358, 4.71, 22.538], [8.155, 3.075, 19.978], [8.089, 9.769, 18.409], [8.079, 8.382, 19.911], [4.627, 4.417, 18.534], [2.832, 0.414, 18.766], [6.42, 9.685, 20.414], [8.117, 8.54, 22.065], [1.788, 2.267, 15.799], [1.107, 5.82, 22.258], [9.858, 9.955, 22.551], [1.109, 8.541, 22.065], [1.118, 3.04, 19.94], [6.393, 7.17, 20.155], [9.862, 8.588, 24.027], [2.857, 8.589, 24.021], [8.107, 2.044, 23.643], [2.855, 3.342, 24.013], [4.593, 6.932, 18.387], [6.274, 5.709, 18.746], [9.856, 3.34, 24.018], [4.606, 0.571, 22.254], [9.868, 1.911, 20.289], [4.859, 3.809, 14.93], [1.142, 6.95, 18.08], [8.02, 4.408, 18.39], [4.645, 8.324, 19.935], [2.906, 5.688, 18.651], [4.609, 5.824, 22.25], [8.398, 1.836, 18.3], [6.355, 3.341, 24.009], [9.849, 7.155, 20.002], [2.855, 9.958, 22.547], [6.379, 0.507, 18.53], [2.862, 6.147, 24.066], [6.4, 4.449, 20.406], [8.109, 0.567, 22.259], [9.844, 4.468, 20.29], [0.76, 0.381, 14.307], [2.8, 4.447, 20.328], [2.857, 0.901, 24.069], [2.483, 8.259, 14.237], [1.105, 0.569, 22.26], [4.604, 3.297, 22.054], [6.356, 9.958, 22.546], [4.316, 1.744, 18.269], [6.359, 6.147, 24.065], [2.86, 9.633, 20.39], [8.113, 3.292, 22.057], [8.11, 5.82, 22.254], [9.906, 0.493, 18.76], [4.548, 3.0, 19.94], [4.605, 2.047, 23.639], [4.61, 7.293, 23.644], [9.858, 6.145, 24.07], [9.858, 4.707, 22.542], [6.365, 1.938, 19.954], [1.109, 7.292, 23.649], [2.852, 1.899, 20.3], [6.36, 8.589, 24.018], [9.833, 9.676, 20.396], [4.608, 8.546, 22.062], [6.354, 0.9, 24.067], [1.101, 8.206, 19.978], [6.368, 1.44, 16.759], [7.944, 1.01, 10.59], [7.856, 3.049, 16.5], [8.002, 7.088, 15.924], [9.809, 2.611, 15.401], [6.452, 2.169, 12.482], [1.043, 4.407, 15.72], [1.07, 4.401, 18.3], [1.27, 8.971, 16.284], [1.154, 9.521, 12.74], [4.187, 1.579, 15.901], [2.85, 10.365, 16.714], [10.327, 0.308, 16.619], [9.582, 5.51, 16.438], [9.51, 8.234, 14.032], [8.049, 6.971, 18.213], [6.111, 5.45, 16.512], [6.65, 4.182, 13.344], [2.816, 7.126, 20.114]]}, "notes_on_the_results": {"known_limit": "Where our DFT code holds a lanthanide's 4f shell in the core, it uses pslibrary's PAW files with an added f projector. That projector was set by agreement with VASP, so a repeat in VASP isn't wholly independent. "}, "run_times": ["melt and quench of 2 cells with the learned potential PET-MAD, 64 runs (163 atoms): 2,333 to 4,987 s each on 4 vCPUs (AMD EPYC, Intel Xeon).", "r²SCAN relaxation in our DFT code, 128 runs (163 atoms): 156 to 1,598 s each on 16 vCPUs (AMD EPYC, Intel Xeon).", "HSE06 single point in our DFT code, 4 runs (163 atoms): 1,265 to 1,348 s each on 16 vCPUs (AMD EPYC, Intel Xeon)."]}